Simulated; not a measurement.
{"formula": "MnPO3F·2H2O", "space_group": "P-1", "property": "orbital make-up of the electronic states", "method": {"name": "r²SCAN+U+rVV10 (U = 1.7 eV on Mn), with Löwdin's projections of the states", "program": "our DFT code", "known_error": "In our tests on eleven compounds of Cr to Ni, VASP's U, which acts on other orbitals than our DFT code's, gave the d states 1 to 9 points more of the valence edge, in one made the lowest empty state another band's, and moved the d states' centre up by up to 0.4 eV and the anion's p down by up to 0.6 in the five where those were compared, while another choice of orbitals often changes a share by 10 to 60% of itself."}, "notes": ["Our DFT code projects the states on free atoms' orbitals, made orthogonal by Löwdin's method, and our own script averages over energy, so counts and shares are approximate.", "A shell's centre is the mean energy of the middle 80% of its filled states, over all its element's atoms, and its marks are the means around their 10% and 90% points. Its count includes its share of the bonds, so a formally empty shell has one too.", "What a shell has below the lowest energy that is counted, as in the 2s bands of N, O and F, is left out, so its count can be short.", "Energies are from the valence-band top, and states are counted down to −12 eV. A shell may have gaps between its marks, so its centre is a mean and needn't be a level. Weight in a distant band can pull a mark far out, and the centre too.", "The U lowers the filled states of the shell that it acts on and raises the empty ones, so these figures depend on its size.", "The shares of the highest filled and the lowest empty state are means over any states that are degenerate with them. Those within 0.3 eV can differ, since a flatter band nearby can outweigh that state.", "The remaining notes are on the crystal's structure and ground state.", "In our tests on oxides of divalent Mn or Ni, the gap in r²SCAN with a U was mostly too narrow, by up to 1.8 eV.", "r²SCAN+U+rVV10 can choose the wrong magnetic order, or give one to a crystal that really has none."], "caution": "Some of these results are doubtful; see the notes after them.", "values": {"filled_shells": {"Mn 3d": {"electrons_per_atom": 5.2, "centre_eV": -1.82, "lower_mark_eV": -4.8, "upper_mark_eV": -0.2}, "H 1s": {"electrons_per_atom": 0.4, "centre_eV": -8.03, "lower_mark_eV": -8.7, "upper_mark_eV": -5.5}, "P 3p": {"electrons_per_atom": 1.0, "centre_eV": -6.31, "lower_mark_eV": -8.2, "upper_mark_eV": -3.2}, "O 2p": {"electrons_per_atom": 5.1, "centre_eV": -4.41, "lower_mark_eV": -8.1, "upper_mark_eV": -2.0}, "F 2p": {"electrons_per_atom": 5.5, "centre_eV": -6.36, "lower_mark_eV": -9.4, "upper_mark_eV": -4.1}}, "shares_within_0.3_eV_of_the_valence_band_top_percent": {"Mn 3d": 62, "O 2p": 32, "P 3p": 1, "F 2p": 1, "the rest": 4}, "shares_within_0.3_eV_of_the_conduction_band_bottom_percent": {"H 1s": 25, "O 2p": 3, "F 2p": 1, "the rest": 72}, "shares_of_the_highest_filled_state_percent": {"Mn 3d": 59, "O 2p": 35, "F 2p": 1, "P 3p": 1, "the rest": 4}, "shares_of_the_lowest_empty_state_percent": {"H 1s": 25, "O 2p": 1, "F 2p": 1, "the rest": 73}}, "structure": {"cell": {"a": 5.436, "b": 5.663, "c": 7.891, "alpha": 80.63, "beta": 75.77, "gamma": 71.15}, "sites": [["Mn", "2i", 0.0288, 0.2987, 0.1799], ["H", "2i", 0.2223, 0.5768, 0.4689], ["H", "2i", 0.2334, 0.8397, 0.4803], ["H", "2i", 0.2843, 0.6687, 0.185], ["H", "2i", 0.4691, 0.3926, 0.1965], ["P", "2i", 0.3524, 0.0859, 0.7992], ["O", "2i", 0.1967, 0.6947, 0.5536], ["O", "2i", 0.2057, 0.316, 0.8995], ["O", "2i", 0.2549, 0.86, 0.8679], ["O", "2i", 0.2855, 0.499, 0.2343], ["O", "2i", 0.3482, 0.9725, 0.2346], ["F", "2i", 0.2793, 0.1687, 0.6117]], "relaxed_in": "r²SCAN+U+rVV10 (U = 1.7 eV on Mn)", "starting_structure": "a calculated one from the Materials Project"}, "ground_state": {"method": "r²SCAN+U+rVV10", "program": "our DFT code", "energy_above_hull_meV_per_atom": 10, "magnetic_order": "antiferromagnetic"}, "notes_on_the_results": {"notes": ["The rest of the states lies in shells that aren't named, such as most elements' outer s, or in no orbital, as between the atoms. At the conduction-band bottom it is so large that the named shells are a poor description. Most metals' empty p shells aren't projected on, so their neighbours' counts and shares take in part of that weight."]}, "run_times": {"this_property": ["Our DFT code, r²SCAN+U+rVV10 single point with density of states (48 atoms, 45 k-points, 462-point k-mesh for the density of states, spin-polarised): 4.3 min on 16 vCPUs (AMD EPYC)."]}}